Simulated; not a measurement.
{"formula": "Hf3Nb2Ge3", "space_group": "P6_3/mcm", "property": "optical response and colour of a metal", "method": {"name": "r²SCAN", "program": "dft", "known_error": "In our tests on 21 metals, its reflectance near 633 nm missed the measured one by 4 percentage points in the median, but by 19 to 28 in copper, TiN and AuAl₂, and in an earlier test by 38 in VN."}, "notes": ["The spectrum is that of independent particles, without local fields or spin–orbit coupling. The free electrons' damping isn't calculated, but taken as 0.1 eV. The transitions between bands are smeared by 0.1 eV, and their lifetimes, which would smooth peaks and dips, are left out.", "A reflectance is a flat surface's at normal incidence, and the colour is that of its mirror reflection in daylight. They and ε are means over polarisations. The film is free-standing and has that mean ε, and the sunlight is AM1.5G. The sphere is far smaller than the wavelength, and a value for a range is a mean over photon energy.", "The lowest plasmon is taken as the first energy at which ε₁ rises through zero with an ε₂ under 2, or under 5 if that zero is sharp. The strongest peak of energy loss can lie far higher. Over 8 eV ε₁ often grazes zero, so the plasmon can be many eV wide, and another zero could have counted. Its energy hasn't been tested against measurement."], "structure": {"cell": {"a": 7.873, "c": 5.397}, "sites": [["Hf", "6g", 0.2554, 0, 0.25], ["Nb", "4d", "1/3", "2/3", 0], ["Ge", "6g", 0.6101, 0, 0.25]], "relaxed_in": "r²SCAN", "starting_structure": "a guess, made by putting other elements into a known structure and scaling its cell"}, "values": {"unscreened_plasma_energy_of_free_electrons_eV": 2.84, "least_unscreened_plasma_energy_over_polarisations_eV": 2.17, "polarisation_of_plasmon_and_onset": "along c", "lowest_plasmon_eV": 19.35, "interband_onset_eV": null, "reflectance_percent": {"450 nm": 48, "550 nm": 55, "633 nm": 54, "650 nm": 54}, "permittivity_at_633_nm": {"ε1": 6.1, "ε2": 25}, "interband_ε2": {"0.5 eV": 50, "0.75 eV": 34, "1 eV": 23, "1.25 eV": 24, "1.5 eV": 25, "2 eV": 24, "3 eV": 15, "5 eV": 11}, "colour_CIELAB": {"L*": 78, "a*": -2, "b*": 6, "C*": 6}, "sunlight_absorbed_by_an_opaque_piece_percent": 46, "daylight_through_a_10_nm_film_percent": 20, "width_of_hyperbolic_range_eV": 0.0, "absorption_of_a_small_sphere_in_water_um2_per_um3": {"400 to 700 nm": 13, "700 to 1350 nm": 4.4}, "mean_interband_ε2_from_800_to_2500_nm": 29}, "ground_state": {"method": "r²SCAN", "program": "dft", "energy_above_hull_meV_per_atom": 0, "magnetic_order": "none"}, "notes_on_the_results": {"notes": ["The free electrons' plasma energy is 2.84 eV (2.2 across c and 3.8 along c). The plasmon is given for light polarised along c, where the crystal conducts best. That polarisation's ε₁ first rises through zero at 1.11 eV, but with an ε₂ of 23 that is too damped to count as a plasmon. The lowest zero that is sharp, or has little loss, is the plasmon at 19.35 eV.", "For light polarised along c, the ε₂ of the transitions between bands is already over 1 at 0.3 eV, the lowest energy that is looked at, so no onset is given. A clear window, in which it stays under 1 just above the plasmon, is looked for only where the plasmon lies under 5 eV.", "The absorption of a small sphere of it in water has no strong, clear peak between 0.5 and 5 eV, but rises to 40 μm² per μm³ by 5 eV. The sphere's plasmon needs ε₁ near −3.5 and a small ε₂.", "From 5.27 eV to 6.45 eV, ε₁ is negative for one polarisation and positive for another, and that is the widest of several such stretches. But to count as hyperbolic it has to be larger in size than ε₂ in both, and no such range is 0.05 eV wide. Within that stretch it comes nearest at 5.45 eV, where ε is 2.1 + 11i across c and −2.5 + 13i along c."]}, "run_times": {"this_property": ["r²SCAN single point with independent-particle optics (16 atoms, 288 k-points, 283 bands, k·p interpolation between the k-points): 6.0 min on 4 vCPUs (Intel Xeon)."]}}